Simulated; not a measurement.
{"fragment": "CH2CHCH2", "formula": "C3H5", "face": "Mo(111)", "about": "Part of a network of reactions for the thermal atomic layer deposition of Mo on itself. The slab was cut from the crystal at rev-vdW-DF2's lattice (a = 3.149 Å), and is 9.7 Å thick, with its lowest 50% of atoms held. In rev-vdW-DF2 its surface energy is 8% above that of the lowest face that was tried, (110). In rev-vdW-DF2's tests of this slab with Cl, CO and an adatom, a finer k-mesh than the energies' moved an energy of adsorption by up to 0.03 eV (1.5%), a wider cell (where the site was the same) by 0.010 eV (0.6%), and more held layers by 0.06 eV (3.7%), where the percentages are of those energies' mean size.", "method": "Plane-wave PAW DFT. rev-vdW-DF2 made the structures and vibrations, from starts that learned potentials proposed, and r²SCAN+rVV10, optB88-vdW and RPBE are single points on those structures. optB88-vdW is close kin to rev-vdW-DF2, so their agreement shows little, and RPBE has no dispersion, so it binds large fragments too weakly. A star marks what is adsorbed. Each fragment is alone in its cell on a clean face, where a film that grows is crowded and rough. Energies are electronic, with no zero-point energy unless they say so. The slab is Mo84, with its lowest 42 atoms held, in a cell of 1.20 nm² by 25 Å, with a dipole correction. Its k-mesh is 2×2 shifted for structures and 3×3 shifted for energies, which are extrapolated from a Gaussian smearing of 0.2 eV. Each energy had a search for lower electronic states. rev-vdW-DF2's also tested for a magnet, and the other methods have spin only where it found one. Free molecules and solids were relaxed in rev-vdW-DF2 too, in cells and meshes of their own, and each method has one cutoff for them and the slab. Atoms count as bonded within 1.22 times the sum of their covalent radii plus 0.1 Å, and hollows of different stacking aren't told apart. Wavenumbers are with the slab held still, so by the reduced mass the stretch of a bond to one of its atoms is too low, by up to about half where that atom is much the lighter.", "search": "The learned potential PET-MAD relaxed 112 starts, which were made by docking it at random sites. It then tried 64 changes to the lowest. Another learned potential relaxed 144 more starts. DFT relaxed 4 of the proposed structures.", "known_errors": ["Against 9 binding energies of H, O and small molecules on Ru, Rh and Ir, derived from measurements, the mean absolute error was 0.33 eV (29% of the mean size) in rev-vdW-DF2, 0.49 (43%) in r²SCAN+rVV10, 0.33 (29%) in optB88-vdW and 0.29 (25%) in RPBE. In rev-vdW-DF2, all of them were too strong. RPBE's error is mostly that of NH₃ and two alkanes, which it binds too weakly or not at all. In rev-vdW-DF2, 7 differences between them of over 0.2 eV (0.61 on average) were 25% off, and 100% had the right sign. So rev-vdW-DF2 missed our pass mark (0.2 eV and 25%, with differences under 50% off and 85% right in sign). Trends between faces are barely tested. No measured case had a halogen, a precursor or a large ligand, or was on Mo or a compound.", "A random 75 early fragments were searched again, about three times as hard and from another seed. In rev-vdW-DF2 that found a state over 0.1 eV lower (3% of a mean formation energy) in 6 of them, by at most 0.8 eV. The larger ones among them had had about 50 to 65 starts on PET-MAD, where later ones have 112."], "formation_energy_eV": {"reaction": "3 CH4(g) → CH2CHCH2* + 3.5 H2(g)", "rev-vdW-DF2": 1.6, "r²SCAN+rVV10": 1.73, "optB88-vdW": 1.6, "RPBE": 2.69, "range": "1.09 eV, 57% of their mean size (0.13 eV without RPBE)", "signs": "agree"}, "in_rev-vdW-DF2": {"bonded": "C to 1 Mo; C to 2 Mo (×2)", "bonds_to_the_slab_Å": {"C1–Mo(s)": [2.19], "C4–Mo(s)": [2.5, 2.54], "C6–Mo(s)": [2.34, 2.36]}, "own_bonds_Å": {"C1–H2": 1.1, "C1–H3": 1.1, "C1–C4": 1.44, "C4–H5": 1.1, "C4–C6": 1.47, "C6–H7": 1.1, "C6–H8": 1.12}, "bader_charge_e": -0.73, "bader_charges_e": {"C1": -0.27, "H2": 0.03, "H3": 0.03, "C4": -0.17, "H5": 0.01, "C6": -0.37, "H7": 0.02, "H8": -0.01}, "work_function_eV": {"clean": 4.27, "with_it": 4.04}, "d_band_centre_of_the_bonded_atoms_when_clean_eV": -0.13, "largest_move_of_a_slab_atom_Å": 0.15, "wavenumbers_cm-1": "84 111 184 230 371 408 435 533 624 737 821 891 938 965 1162 1186 1331 1366 1396 2779 2951 2972 2987 3069", "poses_and_their_eV_above_it_on_the_structures_mesh": [["C to 1 Mo; C to 2 Mo (×2)", 0.0], ["C to 2 Mo (×2); C to 1 Mo", 0.02], ["C to 2 Mo (×3)", 0.09], ["C to 2 Mo (×2); H to 1 Mo (×2); C to 1 Mo", 0.15]], "structure_Å": "C1 0.00 0.00 2.24; H2 -0.68 0.80 2.57; H3 0.95 -0.06 2.78; C4 -0.58 -1.23 1.79; H5 0.04 -2.13 1.95; C6 -2.02 -1.47 1.60; H7 -2.37 -2.42 2.03; H8 -2.61 -0.61 2.00; Mo(s) 0.50 0.36 0.14; Mo(s) -1.23 -1.57 -0.59; Mo(s) -3.77 -1.14 0.05"}, "run_times": ["a search for a fragment's poses with the learned potential PET-MAD (92 atoms): 425 s on 16 vCPUs (AMD EPYC).", "relaxations with a learned potential, and not DFT (92 atoms): 20 s on one shared H100.", "rev-vdW-DF2 relaxation of a slab, 5 runs (84 to 92 atoms): 71 to 341 s each on 16 vCPUs (AMD EPYC, Intel Xeon).", "rev-vdW-DF2 single point on a slab, with a search for lower electronic states, 4 runs (84 to 92 atoms): 55 to 929 s each on 16 vCPUs (AMD EPYC, Intel Xeon).", "r²SCAN+rVV10 single point on a slab, with a search for lower electronic states, 2 runs (84 to 92 atoms): 183 to 233 s each on 16 vCPUs (AMD EPYC).", "optB88-vdW single point on a slab, with a search for lower electronic states, 2 runs (84 to 92 atoms): 81 to 188 s each on 16 vCPUs (Intel Xeon).", "RPBE single point on a slab, with a search for lower electronic states, 2 runs (84 to 92 atoms): 62 to 168 s each on 16 vCPUs (AMD EPYC, Intel Xeon).", "rev-vdW-DF2 force constants of an adsorbate by finite differences in the DFT code, 2 runs (92 atoms): 489 to 570 s each on 16 vCPUs (AMD EPYC)."]}